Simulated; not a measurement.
{"reaction": "BMe2(OCH2CF3) → BMe2 + OCH2CF3", "what": "Loss of OCH2CF3 from dimethyl(2,2,2-trifluoroethoxy)borane as a radical, in the gas", "ligands": {"Me": "methyl", "OCH2CF3": "2,2,2-trifluoroethoxo"}, "about": "Each species is calculated as one uncharged molecule in vacuum, in its lowest form found, whatever its form in a real solid, liquid or vapour. Molecules are chosen to fill series, and some have never been made.", "series": ["Loss of OCH2CF3 from MMe2(OCH2CF3) as a radical, in the gas", "Loss of X from BMe2X as a radical, in the gas"], "method": {"program": "The DFT code, in Gaussian basis sets, with all electrons and scalar relativity (X2C).", "structures": "Shapes, conformers and spins were searched with the learned potential OrbMol-v2. The lowest few of each spin were then relaxed in PBE0-D3(BJ), which also gave the harmonic vibrations. That used x2c-TZVPPall on C and H, and the energies' basis on other atoms.", "energies": "Single points on those structures, each with a search for lower electronic states, in x2c-TZVPPall (quadruple zeta from K on) with added diffuse functions, and with no counterpoise correction. Open shells are unrestricted, and so is a singlet where that lowers it. Each species has the spin that is lowest in ωB97M-V, which is the main method. ωB97M(2) is a double hybrid.", "CCSD(T)": "On restricted Hartree–Fock orbitals, in x2c-TZVPPall, plus MP2's change on going to x2c-QZVPPall with added diffuse functions. Hf to Hg instead have cc-pwCVTZ-PP and cc-pwCVQZ-PP, with core potentials. The valence is correlated, with any shells just under it, and the rest is frozen. It isn't extrapolated to a complete basis.", "thermal_terms": "An ideal gas at 1 bar, of rigid rotors with PBE0-D3(BJ)'s unscaled harmonic vibrations. The entropy of modes under about 100 cm⁻¹ is damped by Grimme's formula. Only one conformer counts, so entropies and free energies of floppy molecules are rough. All the methods share these terms, and the spin–orbit shift.", "charges_and_bond_orders": "Intrinsic charges and spin populations come from the DFT code's own form of intrinsic atomic orbitals, and bond orders are Wiberg–Mayer indices in similar orbitals.", "spin_orbit_coupling": "Only degenerate radicals' first-order lowering is counted, from their PBE0 orbitals, or for a free atom from the DFT code's built-in PBE atom."}, "check_against_measurements": "This reaction counts as unchecked, as the check had too few cases like it. On 36 measured main-group bond enthalpies (nearly all to H, halogens or alkyls, and none of them to Ga or In), ωB97M-V is off by a mean of 10 kJ/mol (3.1%), and passes the marks that were set beforehand.", "check_of_the_search": "Of 139 random reactions that were searched again, with 2.5 times the effort and other random starts, 0 of 263 species and 2 of 32 saddles came out over 4 kJ/mol lower. The largest fall in a barrier was 41 kJ/mol (13%). The reaction enthalpies moved by a mean of 0.1 kJ/mol (0.04%). That leaves out 1 whose repeat hadn't ended.", "products_less_reactants": {"enthalpy_at_298_K_kJ_per_mol": {"ωB97M-V": 578.1, "PBE0-D3(BJ)": 551.0, "r²SCAN-D4": 539.5, "ωB97M(2)": 581.5, "CCSD(T)": 582.2}, "agreement": "The 5 values agree on its sign. They span 43 kJ/mol, or 7% of ωB97M-V's.", "its_parts_kJ_per_mol": {"ωB97M-V electronic energy": 599.7, "spin–orbit shift": 0.0, "PBE0-D3(BJ) zero-point energy": -24.9, "heating to 298 K": 3.3}, "PBE0-D3(BJ)_entropy_at_298_K_J_per_mol_K": 196, "ωB97M-V_Gibbs_energy_at_1_bar_kJ_per_mol": {"298 K": 520, "500 K": 478, "700 K": 436}, "D3(BJ)_dispersion's_part_of_PBE0's_value_kJ_per_mol": 8.8}, "the_broken_bond_in_PBE0-D3(BJ)": {"ligand": "OCH2CF3", "distances_Å": {"B–O": 1.371}, "bond_order": 1.16, "relaxed_force_constant_N_per_m": 582, "ligand's_intrinsic_charge_e": -0.21, "ligand's_Bader_charge_e": -0.81, "electronic_energy_to_part_the_unrelaxed_fragments_kJ_per_mol": 583, "their_relaxation_afterwards_kJ_per_mol": {"the rest": -5, "the ligand": -6}}, "ceilings_on_the_rate": {"method": "A rough ceiling, as no path was searched: the equilibrium constant, times the rate at which the two products would rejoin if every collision of hard spheres 5 Å across did so, and at most kT/h. A barrier to rejoining, a change of spin or the need to line up makes the real rate lower, perhaps by powers of ten. It's the forward rate alone, in the high-pressure limit, so a small molecule at a reactor's pressure can be far slower, and a surface far faster. The rates aren't checked against measurements, and an error of 10 kJ/mol changes one 8-fold at 300 °C. The methods share their entropies, whose error can be tenfold too, and isn't in the spread.", "200 °C": {"log10_of_the_rate_per_s": {"ωB97M-V": -43.5, "PBE0-D3(BJ)": -40.5, "r²SCAN-D4": -39.3, "ωB97M(2)": -43.9, "CCSD(T)": -44.0}, "spread_across_methods_in_powers_of_ten": 4.7, "in_ωB97M-V": {"set_by": "the products' parting", "ΔH_kJ_per_mol": 578, "log10_of_the_prefactor_of_exp(−ΔH/RT)_per_s": 20.3}}, "300 °C": {"log10_of_the_rate_per_s": {"ωB97M-V": -32.3, "PBE0-D3(BJ)": -29.9, "r²SCAN-D4": -28.8, "ωB97M(2)": -32.7, "CCSD(T)": -32.7}, "spread_across_methods_in_powers_of_ten": 3.9, "in_ωB97M-V": {"set_by": "the products' parting", "ΔH_kJ_per_mol": 578, "log10_of_the_prefactor_of_exp(−ΔH/RT)_per_s": 20.3}}, "400 °C": {"log10_of_the_rate_per_s": {"ωB97M-V": -24.5, "PBE0-D3(BJ)": -22.4, "r²SCAN-D4": -21.5, "ωB97M(2)": -24.7, "CCSD(T)": -24.8}, "spread_across_methods_in_powers_of_ten": 3.3, "in_ωB97M-V": {"set_by": "the products' parting", "ΔH_kJ_per_mol": 577, "log10_of_the_prefactor_of_exp(−ΔH/RT)_per_s": 20.3}}}, "species": [{"species": "BMe2(OCH2CF3)", "name": "dimethyl(2,2,2-trifluoroethoxy)borane", "formula": "C4H8BF3O", "spin": "singlet", "starts_relaxed": {"by the learned potential": 32, "by DFT, until clearly higher": 3}, "in_PBE0-D3(BJ)": {"bonds_to_the_centre": [{"ligand": "Me", "count": 1, "distances_Å": {"B–C": 1.574}, "bond_order": 1.0, "relaxed_force_constant_N_per_m": 362, "ligand's_intrinsic_charge_e": -0.15}, {"ligand": "Me", "count": 1, "distances_Å": {"B–C": 1.564}, "bond_order": 1.01, "relaxed_force_constant_N_per_m": 382, "ligand's_intrinsic_charge_e": -0.13}, {"ligand": "OCH2CF3", "count": 1, "distances_Å": {"B–O": 1.371}, "bond_order": 1.16, "relaxed_force_constant_N_per_m": 582, "ligand's_intrinsic_charge_e": -0.21}], "angles_degrees": {"C–B–C": [123], "C–B–O": [116, 122]}, "centre's_charge_e": {"intrinsic": 0.49, "Bader": 2.12}, "dipole_moment_D": 2.19, "highest_filled_level_eV": -8.58, "orbital_gap_eV": 8.31, "zero_point_energy_kJ_per_mol": 331.3, "entropy_at_298_K_J_per_mol_K": 418, "strongest_harmonic_infrared_bands_[cm⁻¹,km/mol]": [[1190, 304], [1202, 111], [1278, 178], [1345, 173], [1387, 321]], "atoms_Å": "B 0.000 0.000 0.000; C -1.555 -0.219 -0.102; H -2.017 -0.325 0.879; H -1.796 -1.122 -0.674; H -2.051 0.611 -0.615; C 0.763 0.016 1.365; H 1.840 0.145 1.260; H 0.569 -0.906 1.923; H 0.375 0.824 1.996; F -0.232 1.696 -4.162; C 0.249 1.664 -2.912; F 1.464 2.211 -2.928; F -0.533 2.444 -2.155; C 0.268 0.235 -2.411; O 0.778 0.179 -1.114; H -0.750 -0.153 -2.490; H 0.918 -0.335 -3.078"}}, {"species": "BMe2", "name": "dimethylboron", "formula": "C2H6B", "spin": "doublet", "⟨S²⟩_in_ωB97M-V": 0.751, "starts_relaxed": {"by the learned potential": 16, "by DFT, until clearly higher": 1}, "in_PBE0-D3(BJ)": {"bonds_to_the_centre": [{"ligand": "Me", "count": 2, "distances_Å": {"B–C": 1.544}, "bond_order": 1.09, "relaxed_force_constant_N_per_m": 382, "ligand's_intrinsic_charge_e": -0.12}], "angles_degrees": {"C–B–C": [129]}, "centre's_charge_e": {"intrinsic": 0.25, "Bader": 1.37}, "centre's_intrinsic_spin_population": 0.91, "dipole_moment_D": 1.06, "highest_filled_level_eV": -4.94, "orbital_gap_eV": 4.09, "zero_point_energy_kJ_per_mol": 193.3, "entropy_at_298_K_J_per_mol_K": 291, "strongest_harmonic_infrared_bands_[cm⁻¹,km/mol]": [[1009, 20], [1174, 29], [1328, 125], [1450, 16], [3056, 39]], "atoms_Å": "B 0.000 0.000 0.000; C -0.591 -1.391 -0.316; H -1.678 -1.278 -0.183; H -0.285 -2.186 0.365; H -0.435 -1.714 -1.353; C 0.295 1.178 -0.953; H -0.325 1.179 -1.859; H 1.333 1.023 -1.287; H 0.269 2.165 -0.491"}}, {"species": "OCH2CF3", "name": "2,2,2-trifluoroethoxyl radical", "formula": "C2H2F3O", "smiles": "[O]CC(F)(F)F", "spin": "doublet", "⟨S²⟩_in_ωB97M-V": 0.754}], "run_times": ["search over shapes, conformers and spins, with the learned potential OrbMol-v2, 3 runs (8 to 17 atoms): 25 to 69 s each on 4 vCPUs (AMD EPYC, Intel Xeon).", "PBE0-D3(BJ) relaxations and vibrations, in the DFT code (17 atoms): 147 s on 8 vCPUs (AMD EPYC).", "single points in four functionals, with PBE0's charges and bond orders, in the DFT code (17 atoms): 73 s on 8 vCPUs (AMD EPYC).", "PBE0-D3(BJ) relaxations and vibrations, in the DFT code, 2 runs (8 to 9 atoms): 55 to 200 s each on 4 vCPUs (AMD EPYC).", "single points in four functionals, with PBE0's charges and bond orders, in the DFT code, 2 runs (8 to 9 atoms): 56 to 88 s each on 4 vCPUs (AMD EPYC).", "CCSD(T) in a triple-zeta basis, and MP2 in a quadruple-zeta one, in the DFT code (17 atoms): 317 s on 16 vCPUs (AMD EPYC).", "CCSD(T) in a triple-zeta basis, and MP2 in a quadruple-zeta one, in the DFT code, 2 runs (8 to 9 atoms): 32 to 290 s each on 8 vCPUs (AMD EPYC).", "PBE0-D3(BJ) single points of the two unrelaxed fragments, in the DFT code (8 atoms): 12 s on 4 vCPUs (AMD EPYC)."]}